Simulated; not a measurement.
{"formula": "Cs2Ag2SnTe4", "space_group": "Fmm2", "property": "effective masses", "method": {"name": "r²SCAN+rVV10 without spin–orbit coupling or phonons, as the bare bands' conductivity masses, averaged over each edge's carriers at 300 K", "program": "The DFT code and BoltzTraP2 26.3.1", "known_error": "In our tests against HSE06 with spin–orbit coupling, r²SCAN's mean masses were 8% off for the electrons of 12 semiconductors and 13% off for the holes of nine, which were mostly too light."}, "notes": ["A carrier's mass is the harmonic mean over directions.", "The distance to the next band is the least at one k-point, among the states within 0.1 eV of the edge.", "Spin–orbit coupling on its heavy atoms can change the masses markedly.", "Coordinates of k are in the reciprocal axes of the conventional cell.", "The remaining notes are on the crystal's structure and ground state.", "r²SCAN+rVV10 puts Cu's and Ag's filled d levels too high, so such a compound's gap is typically 0.6 to 1.1 eV too narrow, and can close."], "caution": "Some of these results are doubtful; see the notes after them.", "structure": {"cell": {"a": 12.616, "b": 13.203, "c": 7.674}, "sites": [["Cs", "8b", 0.25, 0.25, 0], ["Ag", "8d", 0.1144, 0, 0.0877], ["Sn", "4a", 0, 0, 0.5166], ["Te", "8c", 0, 0.1588, 0.2741], ["Te", "8d", 0.1741, 0, 0.7381]], "relaxed_in": "r²SCAN+rVV10", "starting_structure": "a calculated one, made by putting other elements into a structure from the Materials Project or the Crystallography Open Database and relaxing it with the learned potential PET-OMat"}, "values": {"electron_mass_mₑ": 0.46, "electron_masses_by_direction_mₑ": {"along b": 0.43, "along a": 0.46, "along c": 0.48}, "electron_density_of_states_mass_mₑ": 0.43, "effective_density_of_conduction_states_at_300_K_per_cm3": 7.2e+18, "conduction_bottom_at": "zone-boundary point k = (1, 1, 0)", "distance_to_the_next_conduction_band_eV": 1.75, "hole_mass_mₑ": 0.73, "hole_masses_by_direction_mₑ": {"along a": 0.35, "along c": 1.3, "along b": 2.0}, "hole_density_of_states_mass_mₑ": 1.2, "effective_density_of_valence_states_at_300_K_per_cm3": 3.1e+19, "valence_top_at": "zone-boundary point k = (1, 1, 0)", "distance_to_the_next_valence_band_eV": 0.18}, "ground_state": {"method": "r²SCAN+rVV10", "program": "dft", "energy_above_hull_meV_per_atom": 0, "magnetic_order": "none"}, "notes_on_the_results": {"notes": ["With spin–orbit coupling the valence top is at Γ, so the holes' masses may differ from these."]}, "run_times": {"this_property": ["r²SCAN+rVV10 single point with band energies, 6 runs (9 atoms, 72 k-points): from 16 s (bands at 42 k-points) to 69 s (bands at 247 k-points) on 16 vCPUs (Intel Xeon), summing to 4.2 min.", "BoltzTraP2, band interpolation and Boltzmann transport (9 atoms, 4 bands, 604 irreducible k-points): 18 s on 4 vCPUs (AMD EPYC).", "Together these used 69 vCPU-minutes."]}}